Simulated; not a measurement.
{"formula": "La2Ir3Si5", "space_group": "Ibam", "property": "orbital make-up of the electronic states", "method": {"name": "r²SCAN, with Löwdin's projections of the states", "program": "our DFT code", "known_error": "In our tests on 61 crystals, our DFT code and VASP agreed within 0.05 eV on a centre and 1 point on a share nine times in ten, but another choice of orbitals often changes a share by 10 to 60% of itself, and typically moves a centre by 0.1 eV, or by 0.3 for an early metal's d and 0.7 for a metal's p."}, "notes": ["Our DFT code projects the states on free atoms' orbitals, made orthogonal by Löwdin's method, and our own script averages over energy, so counts and shares are approximate.", "A shell's centre is the mean energy of the middle 80% of its filled states, over all its element's atoms, and its marks are the means around their 10% and 90% points. Its count includes its share of the bonds, so a formally empty shell has one too.", "Energies are from the Fermi level, and states are counted down to −12 eV, or −17 for La 5d and Si 3p. A shell may have gaps between its marks, so its centre is a mean and needn't be a level. Weight in a distant band can pull a mark far out, and the centre too.", "Densities of states are of both spins, and are converged to about 5%, except beside narrow peaks and in dips. Those at the Fermi level are averaged over about 0.1 eV, so beside a steep edge they take in its tail.", "The rest of the states lies in shells that aren't named, such as most elements' outer s, or in no orbital, as between the atoms. Most metals' empty p shells aren't projected on, so their neighbours' counts and shares take in part of that weight.", "The d shell of La is wide enough to take in part of the neighbours' states, so its weight in the filled states and at the Fermi level can be too high.", "The f shell of La is empty in the free atom, so its count is mixed in from other states, and its weight in the filled states and at the Fermi level depends much on the projection.", "These states are calculated without spin–orbit coupling, which would split Ir 5d."], "structure": {"cell": {"a": 10.057, "b": 11.775, "c": 5.941}, "sites": [["La", "8j", 0.232, 0.3703, 0], ["Ir", "4a", 0, 0, 0.25], ["Ir", "8j", 0.1133, 0.6388, 0], ["Si", "4b", 0.5, 0, 0.25], ["Si", "8g", 0, 0.2295, 0.25], ["Si", "8j", 0.1497, 0.1075, 0]], "relaxed_in": "r²SCAN", "starting_structure": "a calculated one from the Open Quantum Materials Database"}, "values": {"filled_shells": {"La 5d": {"electrons_per_atom": 2.4, "centre_eV": -3.09, "lower_mark_eV": -8.5, "upper_mark_eV": -0.5}, "La 4f": {"electrons_per_atom": 0.2, "centre_eV": -2.22, "lower_mark_eV": -5.8, "upper_mark_eV": -0.3}, "Ir 5d": {"electrons_per_atom": 8.0, "centre_eV": -3.39, "lower_mark_eV": -5.8, "upper_mark_eV": -1.4}, "Si 3p": {"electrons_per_atom": 2.7, "centre_eV": -4.06, "lower_mark_eV": -8.9, "upper_mark_eV": -0.9}}, "states_at_the_fermi_level_per_eV_per_atom": 0.36, "mean_states_per_eV_per_atom_in_ranges_from_the_fermi_level": {"−1.5 to 0 eV": 0.47, "−0.3 to 0 eV": 0.39, "0 to 0.3 eV": 0.39, "0 to 1.5 eV": 0.28}, "shares_at_the_fermi_level_percent": {"Si 3p": 33, "Ir 5d": 28, "La 5d": 23, "La 4f": 4, "the rest": 12}, "states_at_the_fermi_level_per_eV_per_atom_of_its_element": {"La 5d": 0.41, "La 4f": 0.073, "Ir 5d": 0.33, "Si 3p": 0.24}}, "ground_state": {"method": "r²SCAN", "program": "our DFT code", "energy_above_hull_meV_per_atom": 0, "magnetic_order": "none"}, "notes_on_the_results": {"notes": ["Within 1.5 eV of the Fermi level the density of states, per eV and atom and averaged over about 0.1 eV, is highest (0.58) at −0.85 eV. Within 1.5 eV of the Fermi level it is lowest (0.18) at +0.70 eV."]}, "run_times": {"this_property": ["Our DFT code, r²SCAN single point with density of states (20 atoms, 7×7×7 k-mesh, 13×13×13 k-mesh for the density of states): 1.7 min on 16 vCPUs (AMD EPYC)."]}}